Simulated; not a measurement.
{"formula": "Ba2CaBiO5", "space_group": "Cmc2_1", "property": "orbital make-up of the electronic states", "method": {"name": "r²SCAN, with Löwdin's projections of the states", "program": "our DFT code", "known_error": "In our tests on 61 crystals, our DFT code and VASP agreed within 0.05 eV on a centre and 1 point on a share nine times in ten, but another choice of orbitals often changes a share by 10 to 60% of itself, and typically moves a centre by 0.1 eV, or by 0.3 for an early metal's d and 0.7 for a metal's p."}, "notes": ["Our DFT code projects the states on free atoms' orbitals, made orthogonal by Löwdin's method, and our own script averages over energy, so counts and shares are approximate.", "A shell's centre is the mean energy of the middle 80% of its filled states, over all its element's atoms, and its marks are the means around their 10% and 90% points. Its count includes its share of the bonds, so a formally empty shell has one too.", "What a shell has below the lowest energy that is counted, as in the 2s bands of N, O and F, is left out, so its count can be short.", "Energies are from the Fermi level, and states are counted down to −12 eV, or −17 for Ba 5p and Bi 6s. A shell may have gaps between its marks, so its centre is a mean and needn't be a level. Weight in a distant band can pull a mark far out, and the centre too.", "Densities of states are of both spins, and are converged to about 5%, except beside narrow peaks and in dips. Those at the Fermi level are averaged over about 0.1 eV, so beside a steep edge they take in its tail.", "The rest of the states lies in shells that aren't named, such as most elements' outer s, or in no orbital, as between the atoms. Most metals' empty p shells aren't projected on, so their neighbours' counts and shares take in part of that weight.", "The empty d shells of Ba and Ca are projected on for the shares, and not for the counts.", "The d shells of Ba and Ca are wide enough to take in part of the neighbours' states, so their weight at the Fermi level can be too high.", "These states are calculated without spin–orbit coupling, which would split Ba 5p and Bi 6p."], "caution": "The crystal's structure or ground state is in some doubt; see the notes after the results.", "structure": {"cell": {"a": 3.8, "b": 14.558, "c": 11.362}, "sites": [["Ba", "4a", 0, 0.1104, 0], ["Ba", "4a", 0, 0.1479, 0.4017], ["Ca", "4a", 0, 0.222, 0.6765], ["Bi", "4a", 0, 0.4682, 0.2284], ["O", "4a", 0, 0.0558, 0.6451], ["O", "4a", 0, 0.279, 0.0405], ["O", "4a", 0, 0.3234, 0.3054], ["O", "4a", 0, 0.3808, 0.689], ["O", "4a", 0, 0.4916, 0.9042]], "relaxed_in": "r²SCAN", "starting_structure": "a calculated one from the Alexandria database"}, "values": {"filled_shells": {"Ba 5p": {"electrons_per_atom": 5.9, "centre_eV": -11.81, "lower_mark_eV": -12.2, "upper_mark_eV": -11.0}, "Bi 6s": {"electrons_per_atom": 1.4, "centre_eV": -9.36, "lower_mark_eV": -10.9, "upper_mark_eV": -1.6}, "Bi 6p": {"electrons_per_atom": 1.3, "centre_eV": -4.75, "lower_mark_eV": -5.8, "upper_mark_eV": -2.8}, "O 2p": {"electrons_per_atom": 5.2, "centre_eV": -2.59, "lower_mark_eV": -5.0, "upper_mark_eV": -1.2}}, "states_at_the_fermi_level_per_eV_per_atom": 0.1, "mean_states_per_eV_per_atom_in_ranges_from_the_fermi_level": {"−1.5 to 0 eV": 0.37, "−0.3 to 0 eV": 0.11, "0 to 0.3 eV": 0.1, "0 to 1.5 eV": 0.074}, "shares_at_the_fermi_level_percent": {"O 2p": 65, "Bi 6s": 22, "Bi 6p": 3, "Ba 5d": 2, "Ca 3d": 2, "the rest": 6}, "states_at_the_fermi_level_per_eV_per_atom_of_its_element": {"Ba 5d": 0.011, "Ca 3d": 0.015, "Bi 6s": 0.2, "Bi 6p": 0.03, "O 2p": 0.12}}, "ground_state": {"method": "r²SCAN", "program": "our DFT code", "energy_above_hull_meV_per_atom": 113, "magnetic_order": "none"}, "notes_on_the_results": {"notes": ["Within 1.5 eV of the Fermi level the density of states, per eV and atom and averaged over about 0.1 eV, is highest (1.44) at −1.20 eV. It stays above half of that from −1.38 to −1.07 eV. Within 1.5 eV of the Fermi level it is lowest (0.000) at the upper end of that range.", "The remaining notes are on the crystal's structure and ground state.", "By the formula's charges, its Bi has a partly filled s shell, so in the real crystal those ions may split into two valences and open a gap. In our tests BaBiO₃, SrBiO₃ and BiO₂ were metals with one Bi site, but had gaps in lower forms with two."]}, "run_times": {"this_property": ["Our DFT code, r²SCAN single point with density of states, 2 runs (18 atoms, 300 k-points, 1,944-point k-mesh for the density of states): 2.2 to 6.3 min each on 16 vCPUs.", "Of these, the runs added for the analysis of the shells (methods run: r²SCAN) used 35 vCPU-minutes.", "Of these, the runs added for the analysis of the Fermi level (methods run: r²SCAN) used 1.7 vCPU-hours.", "A calculation may also rest on runs that weren't added for it."]}}